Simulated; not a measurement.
{"formula": "Ca3Mg", "space_group": "P4/mmm", "property": "orbital make-up of the electronic states", "method": {"name": "r²SCAN, with Löwdin's projections of the states", "program": "our DFT code", "known_error": "In our tests on 61 crystals, our DFT code and VASP agreed within 0.05 eV on a centre and 1 point on a share nine times in ten, but another choice of orbitals often changes a share by 10 to 60% of itself, and typically moves a centre by 0.1 eV, or by 0.3 for an early metal's d and 0.7 for a metal's p."}, "notes": ["Our DFT code projects the states on free atoms' orbitals, made orthogonal by Löwdin's method, and our own script averages over energy, so counts and shares are approximate.", "Densities of states are of both spins, and are converged to about 5%, except beside narrow peaks and in dips. Those at the Fermi level are averaged over about 0.1 eV, so beside a steep edge they take in its tail.", "The rest of the states lies in shells that aren't named, such as most elements' outer s, or in no orbital, as between the atoms. Most metals' empty p shells aren't projected on, so their neighbours' counts and shares take in part of that weight.", "The empty d shell of Ca is projected on for the shares, and not for the counts.", "The d shell of Ca is wide enough to take in part of the neighbours' states, so its weight at the Fermi level can be too high."], "values": {"states_at_the_fermi_level_per_eV_per_atom": 1.02, "mean_states_per_eV_per_atom_in_ranges_from_the_fermi_level": {"−1.5 to 0 eV": 0.7, "−0.3 to 0 eV": 1.06, "0 to 0.3 eV": 0.95, "0 to 1.5 eV": 1.1}, "shares_at_the_fermi_level_percent": {"Ca 3d": 64, "the rest": 36}, "states_at_the_fermi_level_per_eV_per_atom_of_its_element": {"Ca 3d": 0.87}}, "structure": {"cell": {"a": 3.967, "c": 9.502}, "sites": [["Ca", "1a", 0, 0, 0], ["Ca", "2h", 0.5, 0.5, 0.2913], ["Mg", "1b", 0, 0, 0.5]], "relaxed_in": "r²SCAN", "starting_structure": "a calculated one from the Alexandria database"}, "ground_state": {"method": "r²SCAN", "program": "our DFT code", "energy_above_hull_meV_per_atom": 15, "magnetic_order": "none"}, "notes_on_the_results": {"notes": ["This analysis names no shell of its elements.", "Within 1.5 eV of the Fermi level the density of states, per eV and atom and averaged over about 0.1 eV, is highest (1.64) at +0.90 eV. Within 1.5 eV of the Fermi level it is lowest (0.48) at the lower end of that range."]}, "run_times": {"this_property": ["Our DFT code, r²SCAN single point with density of states (4 atoms, 324 k-points, 2,023-point k-mesh for the density of states): 20 s on 4 vCPUs (AMD EPYC)."]}}